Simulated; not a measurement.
{"formula": "Sr4GaAs4", "space_group": "P4_2/nmc", "property": "optical response and colour of a metal", "method": {"name": "r²SCAN+rVV10", "program": "dft", "known_error": "In our tests on 21 metals, its reflectance near 633 nm missed the measured one by 4 percentage points in the median, but by 19 to 28 in copper, TiN and AuAl₂, and in an earlier test by 38 in VN."}, "notes": ["The spectrum is that of independent particles, without local fields or spin–orbit coupling. The free electrons' damping isn't calculated, but taken as 0.1 eV. The transitions between bands are smeared by 0.1 eV, and their lifetimes, which would smooth peaks and dips, are left out.", "A reflectance is a flat surface's at normal incidence, and the colour is that of its mirror reflection in daylight. They and ε are means over polarisations. The film is free-standing and has that mean ε, and the sunlight is AM1.5G. The sphere is far smaller than the wavelength, and a value for a range is a mean over photon energy.", "The lowest plasmon is taken as the first energy at which ε₁ rises through zero with an ε₂ under 2, or under 5 if that zero is sharp. The strongest peak of energy loss can lie far higher. Over 8 eV ε₁ often grazes zero, so the plasmon can be many eV wide, and another zero could have counted. Its energy hasn't been tested against measurement."], "values": {"unscreened_plasma_energy_of_free_electrons_eV": 1.77, "least_unscreened_plasma_energy_over_polarisations_eV": 1.66, "polarisation_of_plasmon_and_onset": "none, as they are those of the mean ε", "lowest_plasmon_eV": 13.09, "interband_onset_eV": null, "reflectance_percent": {"450 nm": 29, "550 nm": 26, "633 nm": 24, "650 nm": 23}, "permittivity_at_633_nm": {"ε1": 7.6, "ε2": 2.7}, "interband_ε2": {"0.5 eV": 20, "0.75 eV": 6.7, "1 eV": 4.6, "1.25 eV": 1.5, "1.5 eV": 1.6, "2 eV": 2.7, "3 eV": 6.9, "5 eV": 8.5}, "colour_CIELAB": {"L*": 58, "a*": -2, "b*": -4, "C*": 5}, "sunlight_absorbed_by_an_opaque_piece_percent": 73, "daylight_through_a_10_nm_film_percent": 62, "width_of_hyperbolic_range_eV": 0.0, "absorption_of_a_small_sphere_in_water_um2_per_um3": {"400 to 700 nm": 7.6, "700 to 1350 nm": 7.0}, "mean_interband_ε2_from_800_to_2500_nm": 5.5}, "structure": {"origin_choice": 2, "cell": {"a": 8.95, "c": 6.505}, "sites": [["Sr", "8g", 0.25, 0.0166, 0.5572], ["Ga", "2a", 0.75, 0.25, 0.75], ["As", "8g", 0.25, 0.5165, 0.0423]], "relaxed_in": "r²SCAN+rVV10", "starting_structure": "a calculated one from the Alexandria database"}, "ground_state": {"method": "r²SCAN+rVV10", "program": "dft", "energy_above_hull_meV_per_atom": 56, "magnetic_order": "none"}, "notes_on_the_results": {"notes": ["The free electrons' plasma energy is 1.77 eV (1.8 across c and 1.7 along c). The mean ε₁ first rises through zero at 1.06 eV, but with an ε₂ of 4.0 that is too damped to count as a plasmon. With such a loss a zero counts only if its width is under a fifth of its energy, and this one's width is 0.84 eV. The lowest zero that is sharp, or has little loss, is the plasmon at 13.09 eV.", "Up to 8 eV, the mean ε₂ of the transitions between bands has a local peak of 8.6 at 4.7 eV. It is already over 1 at 0.3 eV, the lowest energy that is looked at, so no onset is given. A clear window, in which it stays under 1 just above the plasmon, is looked for only where the plasmon lies under 5 eV.", "Between 0.5 and 5 eV, a small sphere of it in water absorbs with its most prominent peak at 1.04 eV, where its cross-section for each volume is 16 μm² per μm³ and ε is −0.62 + 4.5i for the polarisation that absorbs most. By 5 eV that cross-section has risen further, to 44. The sphere's plasmon needs ε₁ near −3.5 and a small ε₂.", "From 0.77 eV to 1.10 eV, ε₁ is negative for one polarisation and positive for another, and that is the widest of several such stretches. But to count as hyperbolic it has to be larger in size than ε₂ in both, and no such range is 0.05 eV wide. Within that stretch it comes nearest at 0.84 eV, where ε is −2.6 + 6.4i across c and 1.0 + 6.9i along c."]}, "run_times": {"this_property": ["r²SCAN+rVV10 single point with independent-particle optics (18 atoms, 175 k-points, 295 bands, k·p interpolation between the k-points): 86 s on 16 vCPUs (Intel Xeon)."]}}